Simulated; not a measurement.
{"formula": "C4H10DyN3O12", "space_group": "P-1", "property": "electric field gradients and quadrupole couplings", "method": {"name": "r²SCAN+rVV10", "program": "our DFT code", "known_error": "In our tests on 74 crystals, 83 quadrupole couplings of various elements lay typically 10% from the measured ones, and within 25% four times in five, though small ones can be far off."}, "notes": ["The gradients are for atoms at rest. Vzz is the tensor's principal value of largest size. A coupling is the size of eQVzz/h, for the isotope's tabulated quadrupole moment Q (Stone, IAEA, INDC(NDS)-0833, 2021). A site's number counts its element's sites in the structure's order.", "Our tests had no ²H, and no ¹⁴N in a molecule. Where water or a CH₃, NH₃ or NH₄ group turns, a measured coupling is an average, and can be far smaller.", "Any hyperfine field from the 4f moments of Dy is left out.", "The remaining notes are on the crystal's structure and ground state.", "Dy is calculated as trivalent, with its 4f electrons held in the core, so their moment and levels are left out. Its PAW file is pslibrary's, regenerated with an added f projector that was set by agreement with VASP.", "The gap in r²SCAN+rVV10 is usually too narrow, but the 4f levels that are left out, above all Pr's and Tb's, can really lie inside a wide gap, and make the real one narrower still."], "caution": "Some of these results are doubtful; see the notes after them.", "structure": {"cell": {"a": 7.871, "b": 8.675, "c": 9.564, "alpha": 66.84, "beta": 89.26, "gamma": 71.39}, "sites": [["Dy", "2i", 0.0909, 0.4798, 0.2567], ["C", "2i", 0.0968, 0.7416, 0.4406], ["C", "2i", 0.1117, 0.1908, 0.0881], ["C", "2i", 0.1715, 0.8892, 0.4195], ["C", "2i", 0.195, -0.0086, 0.1414], ["O", "2i", 0.0145, 0.2791, 0.465], ["O", "2i", 0.0173, 0.2708, 0.9597], ["O", "2i", 0.1422, 0.2614, 0.1723], ["O", "2i", 0.1539, 0.6502, 0.3648], ["O", "2i", 0.205, 0.3439, 0.6958], ["O", "2i", 0.2133, 0.5057, 0.8167], ["O", "2i", 0.2648, 0.8293, 0.8188], ["O", "2i", 0.3394, 0.5133, 0.1199], ["O", "2i", 0.3638, 0.2909, 0.4231], ["O", "2i", 0.4349, 0.9572, 0.6684], ["O", "2i", 0.4716, 0.8917, 0.9124], ["O", "2i", 0.4555, 0.387, 0.7323], ["N", "2i", 0.2928, 0.9066, 0.2989], ["N", "2i", 0.2938, 0.4106, 0.7493], ["N", "2i", 0.3894, 0.8907, 0.8039], ["H", "2i", 0.0623, 1.0166, 0.3869], ["H", "2i", 0.0911, 0.934, 0.1384], ["H", "2i", 0.2459, 0.86, 0.5278], ["H", "2i", 0.2912, 0.9621, 0.0643], ["H", "2i", 0.3098, 0.6033, 0.0146], ["H", "2i", 0.3367, 0.2224, 0.5233], ["H", "2i", 0.3725, 0.9796, 0.3056], ["H", "2i", 0.3824, 0.7824, 0.3155], ["H", "2i", 0.43, 0.5384, 0.1685], ["H", "2i", 0.4413, 0.2018, 0.3889]], "relaxed_in": "r²SCAN+rVV10", "starting_structure": "a measured one from the Crystallography Open Database"}, "values": {"sites": {"Dy": {"Vzz_1e21_V_per_m2": null}, "C1": {"Vzz_1e21_V_per_m2": 3.87, "asymmetry": 0.35}, "C2": {"Vzz_1e21_V_per_m2": 3.87, "asymmetry": 0.4}, "C3": {"Vzz_1e21_V_per_m2": 3.68, "asymmetry": 0.22}, "C4": {"Vzz_1e21_V_per_m2": 3.92, "asymmetry": 0.29}, "O1": {"Vzz_1e21_V_per_m2": -12.7, "asymmetry": 0.66, "isotope": "17O", "quadrupole_coupling_size_MHz": 7.89, "highest_NQR_line_MHz": 2.21}, "O2": {"Vzz_1e21_V_per_m2": -12.0, "asymmetry": 0.77, "isotope": "17O", "quadrupole_coupling_size_MHz": 7.4, "highest_NQR_line_MHz": 2.03}, "O3": {"Vzz_1e21_V_per_m2": -12.4, "asymmetry": 0.7, "isotope": "17O", "quadrupole_coupling_size_MHz": 7.66, "highest_NQR_line_MHz": 2.13}, "O4": {"Vzz_1e21_V_per_m2": -12.8, "asymmetry": 0.6, "isotope": "17O", "quadrupole_coupling_size_MHz": 7.9, "highest_NQR_line_MHz": 2.23}, "O5": {"Vzz_1e21_V_per_m2": 21.4, "asymmetry": 0.68, "isotope": "17O", "quadrupole_coupling_size_MHz": 13.2, "highest_NQR_line_MHz": 3.69}, "O6": {"Vzz_1e21_V_per_m2": 21.2, "asymmetry": 0.72, "isotope": "17O", "quadrupole_coupling_size_MHz": 13.1, "highest_NQR_line_MHz": 3.64}, "O7": {"Vzz_1e21_V_per_m2": 20.8, "asymmetry": 0.98, "isotope": "17O", "quadrupole_coupling_size_MHz": 12.9, "highest_NQR_line_MHz": 3.42}, "O8": {"Vzz_1e21_V_per_m2": -13.5, "asymmetry": 0.76, "isotope": "17O", "quadrupole_coupling_size_MHz": 8.38, "highest_NQR_line_MHz": 2.31}, "O9": {"Vzz_1e21_V_per_m2": -13.0, "asymmetry": 0.86, "isotope": "17O", "quadrupole_coupling_size_MHz": 8.02, "highest_NQR_line_MHz": 2.17}, "O10": {"Vzz_1e21_V_per_m2": 22.6, "asymmetry": 0.62, "isotope": "17O", "quadrupole_coupling_size_MHz": 14.0, "highest_NQR_line_MHz": 3.94}, "O11": {"Vzz_1e21_V_per_m2": -20.8, "asymmetry": 0.97, "isotope": "17O", "quadrupole_coupling_size_MHz": 12.9, "highest_NQR_line_MHz": 3.42}, "O12": {"Vzz_1e21_V_per_m2": 21.0, "asymmetry": 0.76, "isotope": "17O", "quadrupole_coupling_size_MHz": 13.0, "highest_NQR_line_MHz": 3.57}, "N1": {"Vzz_1e21_V_per_m2": 2.63, "asymmetry": 0.99, "isotope": "14N", "quadrupole_coupling_size_MHz": 1.3, "highest_NQR_line_MHz": 1.3}, "N2": {"Vzz_1e21_V_per_m2": -0.44, "asymmetry": 0.36, "Vzz_axis": "at 90° to its shortest bond (to O)", "isotope": "14N", "quadrupole_coupling_size_MHz": 0.219, "highest_NQR_line_MHz": 0.184}, "N3": {"Vzz_1e21_V_per_m2": 0.68, "asymmetry": 0.16, "Vzz_axis": "towards a neighbouring O", "isotope": "14N", "quadrupole_coupling_size_MHz": 0.335, "highest_NQR_line_MHz": 0.265}, "H1": {"Vzz_1e21_V_per_m2": 2.65, "asymmetry": 0.11, "isotope": "2H", "quadrupole_coupling_size_MHz": 0.183, "highest_NQR_line_MHz": 0.142}, "H2": {"Vzz_1e21_V_per_m2": 2.67, "asymmetry": 0.1, "isotope": "2H", "quadrupole_coupling_size_MHz": 0.184, "highest_NQR_line_MHz": 0.143}, "H3": {"Vzz_1e21_V_per_m2": 2.59, "asymmetry": 0.09, "isotope": "2H", "quadrupole_coupling_size_MHz": 0.179, "highest_NQR_line_MHz": 0.138}, "H4": {"Vzz_1e21_V_per_m2": 2.51, "asymmetry": 0.1, "isotope": "2H", "quadrupole_coupling_size_MHz": 0.174, "highest_NQR_line_MHz": 0.135}, "H5": {"Vzz_1e21_V_per_m2": 3.8, "asymmetry": 0.12, "isotope": "2H", "quadrupole_coupling_size_MHz": 0.262, "highest_NQR_line_MHz": 0.204}, "H6": {"Vzz_1e21_V_per_m2": 3.92, "asymmetry": 0.09, "isotope": "2H", "quadrupole_coupling_size_MHz": 0.271, "highest_NQR_line_MHz": 0.209}, "H7": {"Vzz_1e21_V_per_m2": 2.41, "asymmetry": 0.07, "isotope": "2H", "quadrupole_coupling_size_MHz": 0.167, "highest_NQR_line_MHz": 0.128}, "H8": {"Vzz_1e21_V_per_m2": 2.7, "asymmetry": 0.05, "isotope": "2H", "quadrupole_coupling_size_MHz": 0.186, "highest_NQR_line_MHz": 0.142}, "H9": {"Vzz_1e21_V_per_m2": 3.41, "asymmetry": 0.13, "isotope": "2H", "quadrupole_coupling_size_MHz": 0.236, "highest_NQR_line_MHz": 0.184}, "H10": {"Vzz_1e21_V_per_m2": 3.27, "asymmetry": 0.14, "isotope": "2H", "quadrupole_coupling_size_MHz": 0.226, "highest_NQR_line_MHz": 0.177}}}, "ground_state": {"method": "r²SCAN+rVV10", "program": "our DFT code", "energy_above_hull_meV_per_atom": 349, "magnetic_order_without_4f_moments": "none"}, "notes_on_the_results": {"notes": ["In 10²¹ V/m², Vzz comes out as +5.0 (asymmetry 0.98) at Dy. That isn't given as a value, since the 4f electrons are frozen as a round shell, which leaves out their own gradient.", "By Löwdin's projections, N1's p orbital along the axis of Vzz holds 1.21 electrons, and the two across it 1.37 each on average; N2's p orbital along the axis of Vzz holds 1.15 electrons, and the two across it 0.98 each on average; N3's p orbital along the axis of Vzz holds 0.99 electrons, and the two across it 1.06 each on average. These counts move charge from anions to cations, so they compare only between sites with like neighbours, and to about 0.03 electron. In our tests an imbalance of under 0.2 electron followed the gradient poorly.", "Where the asymmetry is near 1, Vzz's sign and axis say little.", "The remaining notes are on the crystal's structure and ground state.", "Its volume ends 5% smaller than in the measured structure from which it began. The calculation leaves out thermal and zero-point expansion."]}, "run_times": {"this_property": ["Our DFT code, r²SCAN+rVV10 single point with electric field gradients (60 atoms, 72 k-points): 44 s on 16 vCPUs (AMD EPYC).", "Our DFT code, r²SCAN+rVV10 single point (60 atoms, 72 k-points): 67 s on 16 vCPUs (AMD EPYC).", "Together these used 30 vCPU-minutes."]}}